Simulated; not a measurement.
{"formula": "Hf2ZrRu3", "space_group": "P-3m1", "property": "electric field gradients and quadrupole couplings", "method": {"name": "r²SCAN", "program": "dft", "known_error": "In our tests on 74 crystals, 83 quadrupole couplings of various elements lay typically 10% from the measured ones, and within 25% four times in five, though small ones can be far off."}, "notes": ["Spin–orbit coupling is left out, which can move the gradients at and beside Hf. In our tests it moved some heavy elements' by next to nothing, and Bi's in Bi₂Se₃ by over half."], "caution": "Some of these results are doubtful; see the notes after them.", "values": {"sites": null}, "structure": {"cell": {"a": 4.58, "c": 11.223}, "sites": [["Hf", "1a", 0, 0, 0], ["Hf", "1b", 0, 0, 0.5], ["Hf", "2d", "1/3", "2/3", 0.1655], ["Zr", "2d", "1/3", "2/3", 0.6669], ["Ru", "2c", 0, 0, 0.2488], ["Ru", "2d", "1/3", "2/3", 0.4164], ["Ru", "2d", "1/3", "2/3", 0.9175]], "relaxed_in": "r²SCAN", "starting_structure": "a guess, made by putting other elements into another crystal's structure, and relaxing or resizing it with learned potentials"}, "ground_state": {"method": "r²SCAN", "program": "dft", "energy_above_hull_meV_per_atom": 0, "magnetic_order": "none"}, "notes_on_the_results": {"notes": ["The gradients are for atoms at rest. Vzz is the tensor's principal value of largest size, in 10²¹ V/m², and η its asymmetry. C_Q is the size of eQVzz/h, for ¹⁷⁷Hf, which has spin 7/2 and Q = +3370 mb (Stone, IAEA, INDC(NDS)-0833, 2021). A site's number counts its element's sites in the structure's order. None is given as a value, since a gradient at Hf didn't settle.", "The gradient at Hf1 didn't settle, since its Vzz of about −0.25 changes by 0.10 on a coarser mesh of k-points.", "The gradient at Hf2 didn't settle, since its Vzz of about +0.43 changes by 0.13 on a coarser mesh of k-points.", "The gradient at Hf3 didn't settle, since its Vzz of about −0.18 changes by 0.11 on a coarser mesh of k-points.", "Vzz at other sites: Zr +0.04, Ru1 −0.33, Ru2 −0.11, Ru3 +0.41. Vzz at Zr is unsure, since it changes much with the k-points.", "At another element's site that isn't called unsure, a coarser mesh of k-points may change the gradient by up to a quarter, or by 0.04 × 10²¹ V/m² where it is small."]}, "run_times": {"this_property": ["r²SCAN single point with electric field gradients (12 atoms, 1,125 k-points): 17 s on 16 vCPUs (AMD EPYC).", "r²SCAN single point with electric field gradients (12 atoms, 605 k-points): 29 s on 4 vCPUs (AMD EPYC).", "Together these used 6.5 vCPU-minutes."]}}